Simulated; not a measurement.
{"material": "amorphous La₀.₈Y₀.₂O₁.₅ on 4H-SiC", "family": "amorphous insulators on GaN and silicon carbide", "design": {"channel": "4H-SiC", "host": "La", "guest": "Y", "share": 0.2, "nitrogen": 0}, "what": "one periodic stack of partly crystallised La₀.₈Y₀.₂O₁.₅ and 4H-SiC(0001), with two interfaces", "formula": "La27Y7C120H24O63Si120", "method": "Quenched from the melt with the learned potential PET-MAD, and partly relaxed in r²SCAN with the channel's inner planes held. The barriers use this stack's line-up, HSE06 edges for the channel, and dielectric-dependent PBE0 edges for the vibrating glass. The channel is two mirrored halves, whose backs are capped with hydrogen and face each other across a gap.", "check_against_measurements": {"summary": "Barriers for holes were compared with 18 photoemission values from three groups, mostly of simple oxides on GaN. A change of insulator within one group's values was 0.63 eV off, against 1.03 eV for predicting no change, but among the metal oxides alone it was hardly better than predicting no change. Barriers for electrons failed the same check (1.6 eV off, no better than no change), and oxynitrides, the interface's own dipole and the other properties are unchecked.", "properties": {"barrier for holes": {"bar": "missed, with an error in a change of 0.63 eV, where 0.5 was allowed and predicting no change gives 1.03", "least_change_taken_as_resolved": "0.65 eV"}}, "failed": {"barrier for electrons": "an error in a change of 1.63 eV, against a bar of 0.50 and 1.60 for predicting no change"}}, "known_limit": "Against 12 measured cases on GaN and SiC, ten of this method's conduction edges were within about 0.8 eV, as often high as low. MgO's was about 3 eV too low, and that of an oxide of Al and Ti 1.5 eV too high. So a change in the barrier for electrons between insulators was no better than predicting none.", "caveats": ["By our own rule, a cell is partly crystallised if its cations' strongest Bragg peak is over half a perfect crystal's. Glassy ones have 0.15 to 0.4 of it, and some lie between.", "The hybrid's gaps of these glasses can miss those of real films by about 2 eV either way. Silica's is 9.9 eV against a measured 8.9 (Afanas'ev and Stesmans, 2000), and MgO's barriers on GaN are 2.3 eV for holes and 0.1 for electrons, against a measured 1.2 and 2.8 (Supardan and colleagues, 2019)."], "caution": "Some of these results are doubtful; see the notes after them.", "quench_ps": 13.8, "partly_crystallised": true, "strongest_bragg_peak_of_the_cations": 0.803, "barriers_ev": {"electrons": 0.657, "holes": 1.43}, "r2scan_gap_at_one_k_point_ev": 1.702, "largest_force_left_ev_angstrom": 0.055, "structure_from_learned_potential": {"lattice_angstrom": [[9.228, 5.328, 0.0], [-9.228, 5.328, 0.0], [0.0, 0.0, 46.45]], "sites_fractional": [["Si", 0.0046, 0.5033, 0.5919], ["Si", 0.1681, 0.8347, 0.5905], ["Si", 0.9977, 0.0013, 0.5906], ["Si", 0.1693, 0.3333, 0.5911], ["Si", 0.3365, 0.6639, 0.5885], ["Si", 0.3334, 0.1688, 0.5932], ["Si", 0.5044, 0.5068, 0.5893], ["Si", 0.6669, 0.8363, 0.5844], ["Si", 0.4953, 0.9966, 0.5902], ["Si", 0.6675, 0.3381, 0.592], ["Si", 0.8361, 0.6746, 0.5892], ["Si", 0.8326, 0.1685, 0.5924], ["C", 0.1689, 0.6677, 0.5767], ["C", 0.333, 0.003, 0.577], ["C", 0.1673, 0.1666, 0.5774], ["C", 0.3339, 0.4976, 0.5755], ["C", 0.499, 0.8342, 0.575], ["C", 0.5004, 0.3352, 0.5777], ["C", 0.6693, 0.67, 0.5746], ["C", 0.8344, 0.0056, 0.576], ["C", 0.6657, 0.1679, 0.5781], ["C", 0.8361, 0.5037, 0.5778], ["C", 0.0028, 0.8374, 0.5761], ["C", 0.0005, 0.3342, 0.5779], ["Si", 0.1664, 0.6665, 0.5361], ["Si", 0.3331, 0.0011, 0.5363], ["Si", 0.1672, 0.1666, 0.5365], ["Si", 0.3328, 0.4987, 0.5355], ["Si", 0.4997, 0.8336, 0.5348], ["Si", 0.4996, 0.3329, 0.5366], ["Si", 0.667, 0.667, 0.5347], ["Si", 0.8338, 0.0015, 0.5354], ["Si", 0.6666, 0.1672, 0.5368], ["Si", 0.8339, 0.5003, 0.5365], ["Si", 0.001, 0.8343, 0.5358], ["Si", 0.9999, 0.3334, 0.5367], ["C", 0.1667, 0.5, 0.5223], ["C", 0.3333, 0.8333, 0.5223], ["C", 0.1667, 1.0, 0.5223], ["C", 0.3333, 0.3333, 0.5223], ["C", 0.5, 0.6667, 0.5223], ["C", 0.5, 0.1667, 0.5223], ["C", 0.6667, 0.5, 0.5223], ["C", 0.8333, 0.8333, 0.5223], ["C", 0.6667, 1.0, 0.5223], ["C", 0.8333, 0.3333, 0.5223], ["C", 0.0, 0.6667, 0.5223], ["C", 0.0, 0.1667, 0.5223], ["Si", 0.1667, 0.5, 0.4816], ["Si", 0.3333, 0.8333, 0.4816], ["Si", 0.1667, 1.0, 0.4816], ["Si", 0.3333, 0.3333, 0.4816], ["Si", 0.5, 0.6667, 0.4816], ["Si", 0.5, 0.1667, 0.4816], ["Si", 0.6667, 0.5, 0.4816], ["Si", 0.8333, 0.8333, 0.4816], ["Si", 0.6667, 1.0, 0.4816], ["Si", 0.8333, 0.3333, 0.4816], ["Si", 0.0, 0.6667, 0.4816], ["Si", 0.0, 0.1667, 0.4816], ["C", 0.1667, 0.6667, 0.468], ["C", 0.3333, 0.0, 0.468], ["C", 0.1667, 0.1667, 0.468], ["C", 0.3333, 0.5, 0.468], ["C", 0.5, 0.8333, 0.468], ["C", 0.5, 0.3333, 0.468], ["C", 0.6667, 0.6667, 0.468], ["C", 0.8333, 0.0, 0.468], ["C", 0.6667, 0.1667, 0.468], ["C", 0.8333, 0.5, 0.468], ["C", 0.0, 0.8333, 0.468], ["C", 0.0, 0.3333, 0.468], ["Si", 0.1667, 0.6667, 0.4273], ["Si", 0.3333, 0.0, 0.4273], ["Si", 0.1667, 0.1667, 0.4273], ["Si", 0.3333, 0.5, 0.4273], ["Si", 0.5, 0.8333, 0.4273], ["Si", 0.5, 0.3333, 0.4273], ["Si", 0.6667, 0.6667, 0.4273], ["Si", 0.8333, 0.0, 0.4273], ["Si", 0.6667, 0.1667, 0.4273], ["Si", 0.8333, 0.5, 0.4273], ["Si", 0.0, 0.8333, 0.4273], ["Si", 0.0, 0.3333, 0.4273], ["C", 1.0, 0.5, 0.4139], ["C", 0.1667, 0.8333, 0.4139], ["C", 0.0, 0.0, 0.4139], ["C", 0.1667, 0.3333, 0.4139], ["C", 0.3333, 0.6667, 0.4139], ["C", 0.3333, 0.1667, 0.4139], ["C", 0.5, 0.5, 0.4139], ["C", 0.6667, 0.8333, 0.4139], ["C", 0.5, 1.0, 0.4139], ["C", 0.6667, 0.3333, 0.4139], ["C", 0.8333, 0.6667, 0.4139], ["C", 0.8333, 0.1667, 0.4139], ["Si", 1.0, 0.5, 0.3732], ["Si", 0.1667, 0.8333, 0.3732], ["Si", 0.0, 0.0, 0.3732], ["Si", 0.1667, 0.3333, 0.3732], ["Si", 0.3333, 0.6667, 0.3732], ["Si", 0.3333, 0.1667, 0.3732], ["Si", 0.5, 0.5, 0.3732], ["Si", 0.6667, 0.8333, 0.3732], ["Si", 0.5, 1.0, 0.3732], ["Si", 0.6667, 0.3333, 0.3732], ["Si", 0.8333, 0.6667, 0.3732], ["Si", 0.8333, 0.1667, 0.3732], ["C", 0.1667, 0.6667, 0.3596], ["C", 0.3333, 0.0, 0.3596], ["C", 0.1667, 0.1667, 0.3596], ["C", 0.3333, 0.5, 0.3596], ["C", 0.5, 0.8333, 0.3596], ["C", 0.5, 0.3333, 0.3596], ["C", 0.6667, 0.6667, 0.3596], ["C", 0.8333, 0.0, 0.3596], ["C", 0.6667, 0.1667, 0.3596], ["C", 0.8333, 0.5, 0.3596], ["C", 0.0, 0.8333, 0.3596], ["C", 0.0, 0.3333, 0.3596], ["H", 0.1667, 0.6667, 0.3365], ["H", 0.3333, 0.0, 0.3365], ["H", 0.1667, 0.1667, 0.3365], ["H", 0.3333, 0.5, 0.3365], ["H", 0.5, 0.8333, 0.3365], ["H", 0.5, 0.3333, 0.3365], ["H", 0.6667, 0.6667, 0.3365], ["H", 0.8333, 0.0, 0.3365], ["H", 0.6667, 0.1667, 0.3365], ["H", 0.8333, 0.5, 0.3365], ["H", 0.0, 0.8333, 0.3365], ["H", 0.0, 0.3333, 0.3365], ["Si", 0.9986, 0.5015, 0.9977], ["Si", 0.1668, 0.8341, 0.0002], ["Si", 0.0058, 0.0016, 0.001], ["Si", 0.1653, 0.3323, 0.9994], ["Si", 0.3323, 0.6676, 0.9995], ["Si", 0.3331, 0.1703, 0.0056], ["Si", 0.494, 0.4991, 0.0001], ["Si", 0.6693, 0.8343, 0.9996], ["Si", 0.4977, 0.0049, 0.999], ["Si", 0.6637, 0.3353, 0.9985], ["Si", 0.8328, 0.669, 0.9998], ["Si", 0.8317, 0.1662, 0.9987], ["C", 0.165, 0.6667, 0.013], ["C", 0.3318, 0.0005, 0.0144], ["C", 0.1663, 0.1696, 0.0153], ["C", 0.3299, 0.5005, 0.0138], ["C", 0.5009, 0.8369, 0.0124], ["C", 0.5011, 0.3368, 0.0144], ["C", 0.6645, 0.666, 0.0134], ["C", 0.8357, 0.0013, 0.0131], ["C", 0.6657, 0.1688, 0.0127], ["C", 0.8325, 0.5008, 0.0125], ["C", 0.0004, 0.8329, 0.0141], ["C", 0.9983, 0.3345, 0.0124], ["Si", 0.1659, 0.666, 0.0538], ["Si", 0.3332, 0.9999, 0.0548], ["Si", 0.1666, 0.1674, 0.0552], ["Si", 0.3326, 0.5003, 0.0541], ["Si", 0.5004, 0.8341, 0.0536], ["Si", 0.5006, 0.3341, 0.0548], ["Si", 0.6663, 0.6666, 0.054], ["Si", 0.8336, 0.0003, 0.0539], ["Si", 0.6668, 0.1671, 0.0536], ["Si", 0.8334, 0.4999, 0.0535], ["Si", 0.9998, 0.8328, 0.0544], ["Si", 0.9995, 0.3339, 0.0534], ["C", 0.1667, 0.5, 0.0676], ["C", 0.3333, 0.8333, 0.0676], ["C", 0.1667, 1.0, 0.0676], ["C", 0.3333, 0.3333, 0.0676], ["C", 0.5, 0.6667, 0.0676], ["C", 0.5, 0.1667, 0.0676], ["C", 0.6667, 0.5, 0.0676], ["C", 0.8333, 0.8333, 0.0676], ["C", 0.6667, 1.0, 0.0676], ["C", 0.8333, 0.3333, 0.0676], ["C", 0.0, 0.6667, 0.0676], ["C", 0.0, 0.1667, 0.0676], ["Si", 0.1667, 0.5, 0.1084], ["Si", 0.3333, 0.8333, 0.1084], ["Si", 0.1667, 1.0, 0.1084], ["Si", 0.3333, 0.3333, 0.1084], ["Si", 0.5, 0.6667, 0.1084], ["Si", 0.5, 0.1667, 0.1084], ["Si", 0.6667, 0.5, 0.1084], ["Si", 0.8333, 0.8333, 0.1084], ["Si", 0.6667, 1.0, 0.1084], ["Si", 0.8333, 0.3333, 0.1084], ["Si", 0.0, 0.6667, 0.1084], ["Si", 0.0, 0.1667, 0.1084], ["C", 0.1667, 0.6667, 0.122], ["C", 0.3333, 0.0, 0.122], ["C", 0.1667, 0.1667, 0.122], ["C", 0.3333, 0.5, 0.122], ["C", 0.5, 0.8333, 0.122], ["C", 0.5, 0.3333, 0.122], ["C", 0.6667, 0.6667, 0.122], ["C", 0.8333, 0.0, 0.122], ["C", 0.6667, 0.1667, 0.122], ["C", 0.8333, 0.5, 0.122], ["C", 0.0, 0.8333, 0.122], ["C", 0.0, 0.3333, 0.122], ["Si", 0.1667, 0.6667, 0.1626], ["Si", 0.3333, 0.0, 0.1626], ["Si", 0.1667, 0.1667, 0.1626], ["Si", 0.3333, 0.5, 0.1626], ["Si", 0.5, 0.8333, 0.1626], ["Si", 0.5, 0.3333, 0.1626], ["Si", 0.6667, 0.6667, 0.1626], ["Si", 0.8333, 0.0, 0.1626], ["Si", 0.6667, 0.1667, 0.1626], ["Si", 0.8333, 0.5, 0.1626], ["Si", 0.0, 0.8333, 0.1626], ["Si", 0.0, 0.3333, 0.1626], ["C", 1.0, 0.5, 0.1761], ["C", 0.1667, 0.8333, 0.1761], ["C", 0.0, 0.0, 0.1761], ["C", 0.1667, 0.3333, 0.1761], ["C", 0.3333, 0.6667, 0.1761], ["C", 0.3333, 0.1667, 0.1761], ["C", 0.5, 0.5, 0.1761], ["C", 0.6667, 0.8333, 0.1761], ["C", 0.5, 1.0, 0.1761], ["C", 0.6667, 0.3333, 0.1761], ["C", 0.8333, 0.6667, 0.1761], ["C", 0.8333, 0.1667, 0.1761], ["Si", 1.0, 0.5, 0.2168], ["Si", 0.1667, 0.8333, 0.2168], ["Si", 0.0, 0.0, 0.2168], ["Si", 0.1667, 0.3333, 0.2168], ["Si", 0.3333, 0.6667, 0.2168], ["Si", 0.3333, 0.1667, 0.2168], ["Si", 0.5, 0.5, 0.2168], ["Si", 0.6667, 0.8333, 0.2168], ["Si", 0.5, 1.0, 0.2168], ["Si", 0.6667, 0.3333, 0.2168], ["Si", 0.8333, 0.6667, 0.2168], ["Si", 0.8333, 0.1667, 0.2168], ["C", 0.1667, 0.6667, 0.2304], ["C", 0.3333, 0.0, 0.2304], ["C", 0.1667, 0.1667, 0.2304], ["C", 0.3333, 0.5, 0.2304], ["C", 0.5, 0.8333, 0.2304], ["C", 0.5, 0.3333, 0.2304], ["C", 0.6667, 0.6667, 0.2304], ["C", 0.8333, 0.0, 0.2304], ["C", 0.6667, 0.1667, 0.2304], ["C", 0.8333, 0.5, 0.2304], ["C", 0.0, 0.8333, 0.2304], ["C", 0.0, 0.3333, 0.2304], ["H", 0.1667, 0.6667, 0.2534], ["H", 0.3333, 0.0, 0.2534], ["H", 0.1667, 0.1667, 0.2534], ["H", 0.3333, 0.5, 0.2534], ["H", 0.5, 0.8333, 0.2534], ["H", 0.5, 0.3333, 0.2534], ["H", 0.6667, 0.6667, 0.2534], ["H", 0.8333, 0.0, 0.2534], ["H", 0.6667, 0.1667, 0.2534], ["H", 0.8333, 0.5, 0.2534], ["H", 0.0, 0.8333, 0.2534], ["H", 0.0, 0.3333, 0.2534], ["La", 0.645, 0.5912, 0.7249], ["Y", 0.0207, 0.3354, 0.6579], ["O", 0.009, 0.2471, 0.7019], ["O", 0.6635, 0.397, 0.7434], ["O", 0.3562, 0.6602, 0.6226], ["Y", 0.337, 0.9722, 0.7954], ["O", 0.5602, 0.138, 0.7066], ["O", 0.6318, 0.0631, 0.9079], ["O", 0.7572, 0.0569, 0.8469], ["Y", 0.0121, 0.7093, 0.933], ["La", 0.7265, 0.0585, 0.795], ["La", 0.821, 0.2985, 0.7269], ["O", 0.7213, 0.8278, 0.9072], ["O", 0.082, 0.933, 0.9138], ["O", 0.0798, 0.7353, 0.682], ["La", 0.8534, 0.5581, 0.6585], ["O", 0.1106, 0.1923, 0.8499], ["La", 0.3869, 0.4028, 0.6595], ["O", 0.3182, 0.9022, 0.8471], ["O", 0.4887, 0.8831, 0.7839], ["O", 0.8203, 0.5405, 0.8122], ["O", 0.0127, 0.5066, 0.6274], ["O", 0.8371, 0.6781, 0.9648], ["La", 0.292, 0.7415, 0.6584], ["O", 0.1031, 0.6309, 0.8997], ["La", 0.2973, 0.0768, 0.9404], ["O", 0.7459, 0.0509, 0.7422], ["O", 0.3351, 0.9558, 0.7463], ["O", 0.4034, 0.379, 0.712], ["O", 0.8325, 0.6942, 0.6237], ["O", 0.6497, 0.3365, 0.9639], ["La", 0.2831, 0.6754, 0.8615], ["O", 0.0361, 0.0123, 0.9668], ["La", 0.5524, 0.1089, 0.8648], ["O", 0.1251, 0.7522, 0.7854], ["La", 0.8964, 0.5617, 0.8629], ["O", 0.7772, 0.3208, 0.8737], ["O", 0.0564, 0.5243, 0.739], ["O", 0.6458, 0.585, 0.6766], ["Y", 0.9525, 0.2569, 0.8623], ["O", 0.8955, 0.7823, 0.7464], ["La", 0.5146, 0.9037, 0.7276], ["O", 0.3309, 0.6669, 0.9647], ["O", 0.8252, 0.1585, 0.9637], ["Y", 0.6504, 0.3473, 0.7897], ["O", 0.4053, 0.2245, 0.7784], ["La", 0.6441, 0.6051, 0.9315], ["O", 0.1633, 0.3183, 0.9649], ["La", 0.156, 0.0033, 0.8638], ["O", 0.1672, 0.8308, 0.6254], ["O", 0.3779, 0.1343, 0.895], ["O", 0.9825, 0.2641, 0.9084], ["O", 0.4789, 0.0117, 0.9643], ["La", 0.7004, 0.8034, 0.6507], ["La", 0.7752, 0.2989, 0.9273], ["La", 0.9559, 0.029, 0.725], ["O", 0.4905, 0.6661, 0.7423], ["O", 0.6705, 0.3447, 0.6272], ["O", 0.8358, 0.3508, 0.6776], ["O", 0.9759, 0.9949, 0.625], ["Y", 0.483, 0.6854, 0.7908], ["La", 0.2227, 0.4333, 0.7292], ["O", 0.7243, 0.8285, 0.8026], ["O", 0.804, 0.5515, 0.9101], ["O", 0.3299, 0.1713, 0.6287], ["O", 0.5253, 0.5357, 0.6235], ["La", 0.9296, 0.7942, 0.7986], ["O", 0.5664, 0.1435, 0.8138], ["La", 0.6226, 0.1429, 0.6578], ["La", 0.5153, 0.8528, 0.9329], ["O", 0.1831, 0.0428, 0.7086], ["La", 0.05, 0.5126, 0.7909], ["O", 0.1762, 0.3335, 0.6262], ["O", 0.4746, 0.6768, 0.8388], ["O", 0.177, 0.8447, 0.9651], ["O", 0.3906, 0.6455, 0.9035], ["La", 0.7068, 0.8223, 0.8562], ["La", 0.2173, 0.2488, 0.8006], ["O", 0.241, 0.5074, 0.6785], ["O", 0.481, 0.4872, 0.9656], ["La", 0.9056, 0.0318, 0.9312], ["Y", 0.403, 0.1827, 0.7301], ["O", 0.0603, 0.4798, 0.843], ["O", 0.1548, 0.0065, 0.8112], ["O", 0.8303, 0.1653, 0.6279], ["O", 0.8257, 0.302, 0.78], ["O", 0.9997, 0.5078, 0.962], ["O", 0.2633, 0.4922, 0.7861], ["La", 0.1025, 0.7772, 0.7317], ["La", 0.1848, 0.4825, 0.9307], ["O", 0.9163, 0.7978, 0.8521], ["O", 0.5446, 0.8718, 0.6777], ["O", 0.8832, 0.8917, 0.682], ["O", 0.0891, 0.2069, 0.7604], ["O", 0.6785, 0.8331, 0.9644], ["La", 0.1137, 0.9661, 0.6596], ["O", 0.4803, 0.9727, 0.6248]]}, "structure_after_r2scan": {"lattice_angstrom": [[9.228, 5.328, 0.0], [-9.228, 5.328, 0.0], [0.0, 0.0, 46.45]], "sites_fractional": [["Si", 0.0047, 0.5009, 0.5919], ["Si", 0.169, 0.8329, 0.5904], ["Si", 0.9988, 0.9993, 0.5905], ["Si", 0.1685, 0.331, 0.5908], ["Si", 0.3367, 0.6614, 0.5883], ["Si", 0.3321, 0.1659, 0.593], ["Si", 0.5019, 0.5028, 0.5891], ["Si", 0.6662, 0.8345, 0.5794], ["Si", 0.4959, 0.9963, 0.5898], ["Si", 0.666, 0.335, 0.5919], ["Si", 0.8379, 0.6733, 0.5894], ["Si", 0.8314, 0.1672, 0.5921], ["C", 0.1693, 0.6658, 0.5768], ["C", 0.3331, 0.0013, 0.5769], ["C", 0.1665, 0.1647, 0.5772], ["C", 0.3332, 0.4956, 0.5753], ["C", 0.4988, 0.8328, 0.5746], ["C", 0.4996, 0.3331, 0.5776], ["C", 0.669, 0.6683, 0.5749], ["C", 0.8336, 0.0028, 0.5763], ["C", 0.6655, 0.1665, 0.5778], ["C", 0.8356, 0.5019, 0.5781], ["C", 0.0034, 0.8358, 0.5761], ["C", 1.0, 0.332, 0.5778], ["Si", 0.1663, 0.6658, 0.5362], ["Si", 0.3331, 0.0012, 0.5364], ["Si", 0.1675, 0.1661, 0.5366], ["Si", 0.3322, 0.4979, 0.5355], ["Si", 0.4987, 0.8334, 0.5342], ["Si", 0.4989, 0.3321, 0.5367], ["Si", 0.667, 0.6659, 0.5343], ["Si", 0.8345, 0.0019, 0.5349], ["Si", 0.6665, 0.1674, 0.5367], ["Si", 0.8343, 0.5001, 0.5367], ["Si", 0.0017, 0.8341, 0.536], ["Si", 0.9997, 0.3334, 0.5367], ["C", 0.1667, 0.5, 0.5223], ["C", 0.3333, 0.8333, 0.5223], ["C", 0.1667, 1.0, 0.5223], ["C", 0.3333, 0.3333, 0.5223], ["C", 0.5, 0.6667, 0.5223], ["C", 0.5, 0.1667, 0.5223], ["C", 0.6667, 0.5, 0.5223], ["C", 0.8333, 0.8333, 0.5223], ["C", 0.6667, 1.0, 0.5223], ["C", 0.8333, 0.3333, 0.5223], ["C", 0.0, 0.6667, 0.5223], ["C", 0.0, 0.1667, 0.5223], ["Si", 0.1667, 0.5, 0.4816], ["Si", 0.3333, 0.8333, 0.4816], ["Si", 0.1667, 1.0, 0.4816], ["Si", 0.3333, 0.3333, 0.4816], ["Si", 0.5, 0.6667, 0.4816], ["Si", 0.5, 0.1667, 0.4816], ["Si", 0.6667, 0.5, 0.4816], ["Si", 0.8333, 0.8333, 0.4816], ["Si", 0.6667, 1.0, 0.4816], ["Si", 0.8333, 0.3333, 0.4816], ["Si", 0.0, 0.6667, 0.4816], ["Si", 0.0, 0.1667, 0.4816], ["C", 0.1667, 0.6667, 0.468], ["C", 0.3333, 0.0, 0.468], ["C", 0.1667, 0.1667, 0.468], ["C", 0.3333, 0.5, 0.468], ["C", 0.5, 0.8333, 0.468], ["C", 0.5, 0.3333, 0.468], ["C", 0.6667, 0.6667, 0.468], ["C", 0.8333, 0.0, 0.468], ["C", 0.6667, 0.1667, 0.468], ["C", 0.8333, 0.5, 0.468], ["C", 0.0, 0.8333, 0.468], ["C", 0.0, 0.3333, 0.468], ["Si", 0.1667, 0.6667, 0.4273], ["Si", 0.3333, 0.0, 0.4273], ["Si", 0.1667, 0.1667, 0.4273], ["Si", 0.3333, 0.5, 0.4273], ["Si", 0.5, 0.8333, 0.4273], ["Si", 0.5, 0.3333, 0.4273], ["Si", 0.6667, 0.6667, 0.4273], ["Si", 0.8333, 0.0, 0.4273], ["Si", 0.6667, 0.1667, 0.4273], ["Si", 0.8333, 0.5, 0.4273], ["Si", 0.0, 0.8333, 0.4273], ["Si", 0.0, 0.3333, 0.4273], ["C", 1.0, 0.5, 0.4139], ["C", 0.1667, 0.8333, 0.4139], ["C", 0.0, 0.0, 0.4139], ["C", 0.1667, 0.3333, 0.4139], ["C", 0.3333, 0.6667, 0.4139], ["C", 0.3333, 0.1667, 0.4139], ["C", 0.5, 0.5, 0.4139], ["C", 0.6667, 0.8333, 0.4139], ["C", 0.5, 1.0, 0.4139], ["C", 0.6667, 0.3333, 0.4139], ["C", 0.8333, 0.6667, 0.4139], ["C", 0.8333, 0.1667, 0.4139], ["Si", 1.0, 0.5, 0.3732], ["Si", 0.1667, 0.8333, 0.3732], ["Si", 0.0, 0.0, 0.3732], ["Si", 0.1667, 0.3333, 0.3732], ["Si", 0.3333, 0.6667, 0.3732], ["Si", 0.3333, 0.1667, 0.3732], ["Si", 0.5, 0.5, 0.3732], ["Si", 0.6667, 0.8333, 0.3732], ["Si", 0.5, 1.0, 0.3732], ["Si", 0.6667, 0.3333, 0.3732], ["Si", 0.8333, 0.6667, 0.3732], ["Si", 0.8333, 0.1667, 0.3732], ["C", 0.1667, 0.6667, 0.3596], ["C", 0.3333, 0.0, 0.3596], ["C", 0.1667, 0.1667, 0.3596], ["C", 0.3333, 0.5, 0.3596], ["C", 0.5, 0.8333, 0.3596], ["C", 0.5, 0.3333, 0.3596], ["C", 0.6667, 0.6667, 0.3596], ["C", 0.8333, 0.0, 0.3596], ["C", 0.6667, 0.1667, 0.3596], ["C", 0.8333, 0.5, 0.3596], ["C", 0.0, 0.8333, 0.3596], ["C", 0.0, 0.3333, 0.3596], ["H", 0.1667, 0.6667, 0.3365], ["H", 0.3333, 0.0, 0.3365], ["H", 0.1667, 0.1667, 0.3365], ["H", 0.3333, 0.5, 0.3365], ["H", 0.5, 0.8333, 0.3365], ["H", 0.5, 0.3333, 0.3365], ["H", 0.6667, 0.6667, 0.3365], ["H", 0.8333, 0.0, 0.3365], ["H", 0.6667, 0.1667, 0.3365], ["H", 0.8333, 0.5, 0.3365], ["H", 0.0, 0.8333, 0.3365], ["H", 0.0, 0.3333, 0.3365], ["Si", 0.9978, 0.4992, 0.9978], ["Si", 0.1638, 0.8304, 1.0], ["Si", 0.0044, 0.9986, 0.0009], ["Si", 0.1659, 0.3313, 0.9996], ["Si", 0.3308, 0.6656, 0.9997], ["Si", 0.3327, 0.1683, 0.0101], ["Si", 0.4924, 0.4979, 0.9999], ["Si", 0.6683, 0.8326, 0.9996], ["Si", 0.4984, 0.0038, 0.9987], ["Si", 0.6642, 0.3333, 0.9984], ["Si", 0.8316, 0.6668, 0.9996], ["Si", 0.8317, 0.1647, 0.9988], ["C", 0.1643, 0.6652, 0.0131], ["C", 0.3309, 0.999, 0.0139], ["C", 0.1659, 0.1674, 0.0153], ["C", 0.3296, 0.4993, 0.0139], ["C", 0.5, 0.8355, 0.0123], ["C", 0.5003, 0.3349, 0.0142], ["C", 0.6636, 0.6641, 0.0132], ["C", 0.8354, 0.9998, 0.013], ["C", 0.6655, 0.1672, 0.0127], ["C", 0.8317, 0.4992, 0.0124], ["C", 0.999, 0.8308, 0.014], ["C", 0.9985, 0.3328, 0.0123], ["Si", 0.1652, 0.6654, 0.0537], ["Si", 0.3328, 0.9987, 0.0552], ["Si", 0.1656, 0.167, 0.0557], ["Si", 0.3324, 0.5004, 0.054], ["Si", 0.5006, 0.834, 0.0534], ["Si", 0.5013, 0.3347, 0.0552], ["Si", 0.6659, 0.6664, 0.0538], ["Si", 0.8333, 0.9996, 0.0537], ["Si", 0.6672, 0.1668, 0.0534], ["Si", 0.8336, 0.4995, 0.0533], ["Si", 0.999, 0.8318, 0.0542], ["Si", 0.9997, 0.334, 0.0533], ["C", 0.1667, 0.5, 0.0676], ["C", 0.3333, 0.8333, 0.0676], ["C", 0.1667, 1.0, 0.0676], ["C", 0.3333, 0.3333, 0.0676], ["C", 0.5, 0.6667, 0.0676], ["C", 0.5, 0.1667, 0.0676], ["C", 0.6667, 0.5, 0.0676], ["C", 0.8333, 0.8333, 0.0676], ["C", 0.6667, 1.0, 0.0676], ["C", 0.8333, 0.3333, 0.0676], ["C", 0.0, 0.6667, 0.0676], ["C", 0.0, 0.1667, 0.0676], ["Si", 0.1667, 0.5, 0.1084], ["Si", 0.3333, 0.8333, 0.1084], ["Si", 0.1667, 1.0, 0.1084], ["Si", 0.3333, 0.3333, 0.1084], ["Si", 0.5, 0.6667, 0.1084], ["Si", 0.5, 0.1667, 0.1084], ["Si", 0.6667, 0.5, 0.1084], ["Si", 0.8333, 0.8333, 0.1084], ["Si", 0.6667, 1.0, 0.1084], ["Si", 0.8333, 0.3333, 0.1084], ["Si", 0.0, 0.6667, 0.1084], ["Si", 0.0, 0.1667, 0.1084], ["C", 0.1667, 0.6667, 0.122], ["C", 0.3333, 0.0, 0.122], ["C", 0.1667, 0.1667, 0.122], ["C", 0.3333, 0.5, 0.122], ["C", 0.5, 0.8333, 0.122], ["C", 0.5, 0.3333, 0.122], ["C", 0.6667, 0.6667, 0.122], ["C", 0.8333, 0.0, 0.122], ["C", 0.6667, 0.1667, 0.122], ["C", 0.8333, 0.5, 0.122], ["C", 0.0, 0.8333, 0.122], ["C", 0.0, 0.3333, 0.122], ["Si", 0.1667, 0.6667, 0.1626], ["Si", 0.3333, 0.0, 0.1626], ["Si", 0.1667, 0.1667, 0.1626], ["Si", 0.3333, 0.5, 0.1626], ["Si", 0.5, 0.8333, 0.1626], ["Si", 0.5, 0.3333, 0.1626], ["Si", 0.6667, 0.6667, 0.1626], ["Si", 0.8333, 0.0, 0.1626], ["Si", 0.6667, 0.1667, 0.1626], ["Si", 0.8333, 0.5, 0.1626], ["Si", 0.0, 0.8333, 0.1626], ["Si", 0.0, 0.3333, 0.1626], ["C", 1.0, 0.5, 0.1761], ["C", 0.1667, 0.8333, 0.1761], ["C", 0.0, 0.0, 0.1761], ["C", 0.1667, 0.3333, 0.1761], ["C", 0.3333, 0.6667, 0.1761], ["C", 0.3333, 0.1667, 0.1761], ["C", 0.5, 0.5, 0.1761], ["C", 0.6667, 0.8333, 0.1761], ["C", 0.5, 1.0, 0.1761], ["C", 0.6667, 0.3333, 0.1761], ["C", 0.8333, 0.6667, 0.1761], ["C", 0.8333, 0.1667, 0.1761], ["Si", 1.0, 0.5, 0.2168], ["Si", 0.1667, 0.8333, 0.2168], ["Si", 0.0, 0.0, 0.2168], ["Si", 0.1667, 0.3333, 0.2168], ["Si", 0.3333, 0.6667, 0.2168], ["Si", 0.3333, 0.1667, 0.2168], ["Si", 0.5, 0.5, 0.2168], ["Si", 0.6667, 0.8333, 0.2168], ["Si", 0.5, 1.0, 0.2168], ["Si", 0.6667, 0.3333, 0.2168], ["Si", 0.8333, 0.6667, 0.2168], ["Si", 0.8333, 0.1667, 0.2168], ["C", 0.1667, 0.6667, 0.2304], ["C", 0.3333, 0.0, 0.2304], ["C", 0.1667, 0.1667, 0.2304], ["C", 0.3333, 0.5, 0.2304], ["C", 0.5, 0.8333, 0.2304], ["C", 0.5, 0.3333, 0.2304], ["C", 0.6667, 0.6667, 0.2304], ["C", 0.8333, 0.0, 0.2304], ["C", 0.6667, 0.1667, 0.2304], ["C", 0.8333, 0.5, 0.2304], ["C", 0.0, 0.8333, 0.2304], ["C", 0.0, 0.3333, 0.2304], ["H", 0.1667, 0.6667, 0.2534], ["H", 0.3333, 0.0, 0.2534], ["H", 0.1667, 0.1667, 0.2534], ["H", 0.3333, 0.5, 0.2534], ["H", 0.5, 0.8333, 0.2534], ["H", 0.5, 0.3333, 0.2534], ["H", 0.6667, 0.6667, 0.2534], ["H", 0.8333, 0.0, 0.2534], ["H", 0.6667, 0.1667, 0.2534], ["H", 0.8333, 0.5, 0.2534], ["H", 0.0, 0.8333, 0.2534], ["H", 0.0, 0.3333, 0.2534], ["La", 0.6424, 0.5735, 0.7248], ["Y", 0.0186, 0.3254, 0.6578], ["O", 0.0065, 0.2307, 0.7011], ["O", 0.6575, 0.3778, 0.7434], ["O", 0.3652, 0.6618, 0.6222], ["Y", 0.3325, 0.9517, 0.7955], ["O", 0.5556, 0.1215, 0.7064], ["O", 0.6344, 0.0517, 0.908], ["O", 0.754, 0.0398, 0.8468], ["Y", 0.008, 0.699, 0.9329], ["La", 0.7227, 0.0395, 0.7949], ["La", 0.8177, 0.2818, 0.727], ["O", 0.7197, 0.8172, 0.907], ["O", 0.078, 0.9239, 0.9138], ["O", 0.074, 0.7218, 0.6814], ["La", 0.8481, 0.5457, 0.6578], ["O", 0.1036, 0.1731, 0.8489], ["La", 0.3845, 0.3906, 0.6589], ["O", 0.3151, 0.8851, 0.8473], ["O", 0.4846, 0.8622, 0.7837], ["O", 0.8074, 0.5235, 0.8125], ["O", 0.0143, 0.5024, 0.6274], ["O", 0.8359, 0.6753, 0.9645], ["La", 0.2849, 0.7278, 0.6578], ["O", 0.1005, 0.6211, 0.8996], ["La", 0.2875, 0.0709, 0.9401], ["O", 0.7416, 0.0324, 0.7419], ["O", 0.3323, 0.9398, 0.7463], ["O", 0.3984, 0.3595, 0.7106], ["O", 0.8342, 0.6931, 0.624], ["O", 0.6482, 0.3342, 0.9638], ["La", 0.2805, 0.657, 0.8616], ["O", 0.0382, 0.011, 0.9669], ["La", 0.551, 0.0921, 0.8645], ["O", 0.1208, 0.7314, 0.7853], ["La", 0.8928, 0.5454, 0.8629], ["O", 0.7715, 0.3043, 0.8734], ["O", 0.0528, 0.5063, 0.7387], ["O", 0.6419, 0.5718, 0.6762], ["Y", 0.9491, 0.2406, 0.8626], ["O", 0.8924, 0.7641, 0.7457], ["La", 0.5109, 0.8862, 0.7275], ["O", 0.3269, 0.6622, 0.9648], ["O", 0.8253, 0.1566, 0.9638], ["Y", 0.6457, 0.3293, 0.7899], ["O", 0.402, 0.2113, 0.7783], ["La", 0.6413, 0.5964, 0.9315], ["O", 0.1666, 0.3127, 0.9652], ["La", 0.1519, 0.9852, 0.8636], ["O", 0.1685, 0.8274, 0.6253], ["O", 0.3725, 0.1159, 0.8958], ["O", 0.9829, 0.2538, 0.9084], ["O", 0.4774, 0.0102, 0.9641], ["La", 0.6917, 0.7885, 0.6506], ["La", 0.7695, 0.2876, 0.9276], ["La", 0.952, 0.0126, 0.7252], ["O", 0.4857, 0.6468, 0.7418], ["O", 0.6675, 0.3365, 0.6271], ["O", 0.8333, 0.3397, 0.6776], ["O", 0.975, 0.9939, 0.6249], ["Y", 0.4815, 0.6663, 0.7907], ["La", 0.2206, 0.4169, 0.7289], ["O", 0.7212, 0.8099, 0.802], ["O", 0.7992, 0.5387, 0.9098], ["O", 0.327, 0.1661, 0.6286], ["O", 0.5256, 0.5315, 0.6232], ["La", 0.9257, 0.7748, 0.7984], ["O", 0.5602, 0.1236, 0.8135], ["La", 0.6206, 0.1325, 0.6577], ["La", 0.5094, 0.8441, 0.9334], ["O", 0.1772, 0.0255, 0.7082], ["La", 0.0475, 0.4918, 0.7905], ["O", 0.1763, 0.3314, 0.6258], ["O", 0.472, 0.6585, 0.8386], ["O", 0.1735, 0.8392, 0.9649], ["O", 0.3878, 0.6319, 0.9041], ["La", 0.7043, 0.8045, 0.8562], ["La", 0.2119, 0.2301, 0.8005], ["O", 0.238, 0.4959, 0.6782], ["O", 0.4771, 0.482, 0.9655], ["La", 0.8985, 0.0215, 0.9318], ["Y", 0.3993, 0.1659, 0.73], ["O", 0.0564, 0.4627, 0.8431], ["O", 0.1521, 0.988, 0.8107], ["O", 0.8279, 0.1605, 0.6274], ["O", 0.8207, 0.2847, 0.78], ["O", 0.998, 0.5032, 0.962], ["O", 0.2613, 0.4748, 0.7858], ["La", 0.0992, 0.7589, 0.7315], ["La", 0.1808, 0.4749, 0.9316], ["O", 0.9151, 0.7813, 0.8517], ["O", 0.5368, 0.8578, 0.6771], ["O", 0.8713, 0.8744, 0.6818], ["O", 0.078, 0.1889, 0.7611], ["O", 0.677, 0.8314, 0.9643], ["La", 0.1035, 0.9512, 0.6594], ["O", 0.4829, 0.9685, 0.6241]]}, "definitions": "The barrier for holes is the channel's valence edge less the insulator's, and that for electrons is the insulator's conduction edge less the channel's. By our own rule, the glass's valence edge passes over one filled level for every 20 anions, which in oxides usually puts it 0.2 to 0.7 eV under the highest, and with nitrogen can put it further. Its conduction edge passes over up to as many empty levels that are spread over fewer than ten atoms.", "notes_on_the_results": {"caveats": ["Half or more of this design's stacks partly crystallised, so its mean barriers aren't those of a wholly amorphous insulator."]}, "run_times": ["r²SCAN and HSE06 on the channel's crystal (8 atoms): 8 s on 16 vCPUs (Intel Xeon).", "melt, quench and vibrations of the glass with PET-MAD, 6 runs (90 atoms): 1,531 to 1,682 s each on 4 vCPUs (AMD EPYC).", "r²SCAN relaxation of the glass in the DFT code, 6 runs (90 atoms): 115 to 492 s each on 16 vCPUs (AMD EPYC).", "levels of the glass in the DFT code, once with HSE06 and twice with dielectric-dependent PBE0, 6 runs (90 atoms): 257 to 524 s each on 16 vCPUs (AMD EPYC, Intel Xeon).", "melt and quench of the insulator on the channel with PET-MAD, 10 runs (265 atoms): 1,105 to 1,538 s each on 16 vCPUs (AMD EPYC).", "r²SCAN relaxation of the stack in the DFT code, 10 runs (361 atoms): 191 to 703 s each on 16 vCPUs (AMD EPYC, Intel Xeon)."]}